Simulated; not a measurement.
{"formula": "Ba2Ni3Al9", "space_group": "C2/c", "property": "relaxed structure and formation energy", "method": {"name": "r²SCAN", "program": "dft", "known_error": "On alloys and other crystals with few anions or none in our tests, it missed measured formation enthalpies by 0.05 eV per atom and volumes by 1.5% on average. Its competing phases and elements may have used any of our builds. Put on one zero, their energies agreed within 0.13 meV per atom in nine of ten, but about one magnetic run in fifty ended in another state."}, "notes": ["A learned potential took the relaxation's first steps, and DFT finished it. No distortion of lower symmetry was looked for, except any that an order of spins or orbitals brings, so the crystal may be unstable against one.", "The hull is built from a list of measured and predicted phases of these elements, in the same method. Most of those were relaxed by a learned potential and then loosely by DFT, which in a few left the potential's cell as it was.", "In our tests the cohesive energies of 22 transition metals missed by 0.4 eV per atom on average, and a compound carries its elements' errors in proportion.", "The states at the Fermi level are averaged over about 0.1 eV.", "A label such as Ni1 counts that element's sites, in the structure's order.", "The formation energy is relative to bcc Ba, ferromagnetic fcc Ni and fcc Al.", "Our list of phases has no other structure of this formula, so none was compared."], "structure": {"cell": {"a": 13.403, "b": 7.626, "c": 10.819, "beta": 114.83}, "sites": [["Ba", "8f", 0.1699, 0.0839, 0.2495], ["Ni", "4c", 0.25, 0.25, 0], ["Ni", "8f", 0.0821, 0.2508, 0.5007], ["Al", "4e", 0, 0.3773, 0.25], ["Al", "8f", 0.0623, 0.0883, 0.9325], ["Al", "8f", 0.0918, 0.4157, 0.0307], ["Al", "8f", 0.0985, 0.3216, 0.7453], ["Al", "8f", 0.2222, 0.4225, 0.436]], "relaxed_in": "r²SCAN", "before_relaxation": {"source": "a guess, made by putting other elements into a known structure and scaling its cell", "space_group": "C2/c", "cell": {"a": 13.428, "b": 7.702, "c": 10.705, "beta": 114.84}, "sites": [["Ba", "8f", 0.1681, 0.0833, 0.2495], ["Ni", "4c", 0.25, 0.25, 0], ["Ni", "8f", 0.0848, 0.2449, 0.5003], ["Al", "4e", 0, 0.3784, 0.25], ["Al", "8f", 0.0593, 0.0877, 0.9267], ["Al", "8f", 0.0992, 0.4167, 0.0511], ["Al", "8f", 0.1006, 0.3194, 0.7477], ["Al", "8f", 0.2234, 0.4189, 0.4289]]}}, "values": {"formation_energy_eV_per_atom": -0.283, "energy_above_hull_meV_per_atom": 196, "cohesive_energy_eV_per_atom": 3.88, "band_gap_eV": 0.0, "states_at_fermi_level_per_eV_per_atom": 0.25, "unenhanced_sommerfeld_coefficient_mJ_per_K2_per_mol_of_atoms": 0.6, "density_g_per_cm3": 4.59, "volume_Å3_per_atom": 17.92, "magnetic_order": "none", "dimensions_of_bonding": 3, "is_polar": false, "nearest_neighbours_Å": {"Ni–Al": 2.54, "Ba–Al": 3.09}, "neighbours": {"Ba": "11 Al at 3.09 to 3.33 Å and 6 Ni at 3.52 to 3.62 Å", "Ni1 and Ni2": "8 Al at 2.54 to 2.75 Å and 4 Ba at 3.52 to 3.62 Å", "Al1 and Al4": "2 Ni at 2.62 to 2.70 Å, 8 Al at 2.66 to 3.21 Å and 2 Ba at 3.16 to 3.23 Å", "Al2 and Al5": "3 Ni at 2.58 to 2.75 Å, 5 Al at 2.67 to 2.96 Å and 3 Ba at 3.09 to 3.18 Å", "Al3": "3 Ni (1 at 2.54, 1 at 2.56 and 1 at 2.61 Å), 8 Al (3 at 2.60 to 2.68 and 5 at 3.04 to 3.21 Å) and 2 Ba at 3.32 and 3.33 Å"}, "lowest_mixture_of_other_formulas": [{"formula": "Ni2Al3", "space_group": "P-3m1", "share_of_atoms": 0.536, "formation_energy_eV_per_atom": -0.64, "structure_is_from": "the Materials Project"}, {"formula": "Ba21Al40", "space_group": "P31m", "share_of_atoms": 0.347, "formation_energy_eV_per_atom": -0.298, "structure_is_from": "the Materials Project"}, {"formula": "BaAl4", "space_group": "I4/mmm", "share_of_atoms": 0.118, "formation_energy_eV_per_atom": -0.28, "structure_is_from": "the Materials Project"}], "energy_above_that_mixture_meV_per_atom": 196}, "notes_on_the_results": {"notes": ["No lower state came from starting with parallel spins."]}, "run_times": {"relaxation_and_ground_state": ["The learned potential PET-OMat, first guess at the structure, which DFT may not use (28 atoms): 10 s on 4 vCPUs (AMD EPYC).", "r²SCAN single point, 5 runs (28 atoms): from 15 s (18 k-points, spin-polarised) to 40 s (196 k-points) on 16 vCPUs (Intel Xeon), summing to 2.1 min.", "r²SCAN relaxation (28 atoms, 100 k-points, 6 steps): 48 s on 16 vCPUs (Intel Xeon).", "r²SCAN single point with band energies (28 atoms, 100 k-points, bands at 158 k-points): 37 s on 16 vCPUs (Intel Xeon).", "Together these used 57 vCPU-minutes."]}}